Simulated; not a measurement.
{"formula": "Ti4GeSbN2", "space_group": "P-6m2", "property": "plasma frequency and Fermi velocity", "method": {"name": "r²SCAN", "program": "The DFT code and BoltzTraP2 26.3.1", "known_error": "In our tests on 28 metals, its plasma frequencies missed the measured ones by 13% in the median and were mostly too high, most of all in the magnets Fe and FeSn, at 1.7 and 2.6 times the measured."}, "notes": ["BoltzTraP2 interpolated the bands from 192 irreducible k-points. The sums over the Fermi surface are at 300 K, without spin–orbit coupling. The plasma frequency is Drude's, unscreened. All electrons are taken to have one mean free path λ, which isn't calculated. Correlations that make electrons heavier are left out."], "values": {"plasma_frequency_eV": 4.74, "rms_fermi_velocity_1e5_m_per_s": 3.76, "resistivity_times_mean_free_path_1e-16_ohm_m2": 9.79, "lowest_plasma_frequency_eV": 3.16, "highest_plasma_frequency_eV": 5.35, "resistivity_times_mean_free_path_along_best_axis_1e-16_ohm_m2": 7.57, "resistivity_times_mean_free_path_along_worst_axis_1e-16_ohm_m2": 23.6}, "structure": {"cell": {"a": 3.164, "c": 12.64}, "sites": [["Ti", "2g", 0, 0, 0.3266], ["Ti", "2h", "1/3", "2/3", 0.1598], ["Ge", "1a", 0, 0, 0], ["Sb", "1d", "1/3", "2/3", 0.5], ["N", "2i", "2/3", "1/3", 0.2438]], "relaxed_in": "r²SCAN", "starting_structure": "a calculated one from the Open Quantum Materials Database"}, "ground_state": {"method": "r²SCAN", "program": "dft", "energy_above_hull_meV_per_atom": 114, "magnetic_order": "none"}, "notes_on_the_results": {"notes": ["The plasma frequency is 5.35 eV in the ab plane and 3.16 along c, with a root mean square of 4.74. On their own k-mesh, these sums have 0.83 states per eV and atom at the Fermi level.", "The resistivity times λ is 7.57 × 10⁻¹⁶ Ω m² in the ab plane and 23.6 along c, with a harmonic mean of 9.79."]}, "run_times": {"this_property": ["r²SCAN single point with band energies, 2 runs (8 atoms, 588 k-points): 19 s (bands at 81 k-points) and 25 s (bands at 192 k-points) on 4 vCPUs (AMD EPYC).", "r²SCAN single point with band energies (8 atoms, 588 k-points, bands at 320 k-points): 15 s on 16 vCPUs (AMD EPYC).", "BoltzTraP2, band interpolation and Boltzmann transport, 2 runs (8 atoms, 8 bands): 7 s (81 irreducible k-points) and 8 s (192 irreducible k-points) on 4 vCPUs (AMD EPYC).", "Together these used 7.9 vCPU-minutes."]}}